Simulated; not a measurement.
{"formula": "BaIrSn5", "space_group": "P4/mmm", "property": "plasma frequency and Fermi velocity", "method": {"name": "r²SCAN", "program": "The DFT code and BoltzTraP2 26.3.1", "known_error": "In our tests on 28 metals, its plasma frequencies missed the measured ones by 13% in the median and were mostly too high, most of all in the magnets Fe and FeSn, at 1.7 and 2.6 times the measured."}, "notes": ["BoltzTraP2 interpolated the bands from 715 irreducible k-points. The sums over the Fermi surface are at 300 K, without spin–orbit coupling. The plasma frequency is Drude's, unscreened. All electrons are taken to have one mean free path λ, which isn't calculated. Correlations that make electrons heavier are left out.", "The remaining notes are on the crystal's structure and ground state.", "r²SCAN puts grey tin, the reference for Sn, about 0.1 eV per atom too far below white tin, the metal (against the real difference in Mehl et al., arXiv:2010.07168). So a metal's formation energy can be about 0.1 eV too high for each Sn atom, as our fit to measured intermetallics also finds, with a wide scatter. That changes its energy above the hull only where elemental Sn is a competing phase."], "values": {"plasma_frequency_eV": 3.4, "rms_fermi_velocity_1e5_m_per_s": 6.55, "resistivity_times_mean_free_path_1e-16_ohm_m2": 30.0, "lowest_plasma_frequency_eV": 3.21, "highest_plasma_frequency_eV": 3.5, "resistivity_times_mean_free_path_along_best_axis_1e-16_ohm_m2": 28.4, "resistivity_times_mean_free_path_along_worst_axis_1e-16_ohm_m2": 33.8}, "structure": {"cell": {"a": 4.796, "c": 7.964}, "sites": [["Ba", "1a", 0, 0, 0], ["Ir", "1b", 0, 0, 0.5], ["Sn", "1c", 0.5, 0.5, 0], ["Sn", "4i", 0, 0.5, 0.3128]], "relaxed_in": "r²SCAN", "starting_structure": "a calculated one from the Alexandria database"}, "ground_state": {"method": "r²SCAN", "program": "dft", "energy_above_hull_meV_per_atom": 126, "magnetic_order": "none"}, "notes_on_the_results": {"notes": ["The plasma frequency is 3.50 eV in the ab plane and 3.21 along c, with a root mean square of 3.40. On their own k-mesh, these sums have 0.27 states per eV and atom at the Fermi level.", "The resistivity times λ is 28.4 × 10⁻¹⁶ Ω m² in the ab plane and 33.8 along c, with a harmonic mean of 30.0."]}, "run_times": {"this_property": ["r²SCAN single point with band energies, 2 runs (7 atoms, 256 k-points): 16 s (bands at 50 k-points) and 28 s (bands at 126 k-points) on 4 vCPUs (Intel Xeon).", "r²SCAN single point with band energies, 5 runs (7 atoms, 256 k-points): from 8 s (bands at 288 k-points) to 20 s (bands at 715 k-points) on 16 vCPUs (Intel Xeon), summing to 65 s.", "BoltzTraP2, band interpolation and Boltzmann transport, 4 runs (7 atoms, 5 bands): from 4 s (50 irreducible k-points) to 8 s (715 irreducible k-points) on 4 vCPUs (AMD EPYC), summing to 23 s.", "Together these used 22 vCPU-minutes."]}}